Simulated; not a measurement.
{"series": "Re adatoms on metals' bcc (100) faces", "what_changes": "the substrate's metal", "about": "These values are gathered from the members' own records, and the series may have further members that aren't given here. A pair of members is compared in the methods that have both. The methods disagree on it if two put it in opposite orders, each by more than any stated margin, and it's otherwise too close to tell if one is within that margin. Signs are counted likewise. A percentage is null where the mean size is within the margin. Agreement between methods doesn't show that they're right.", "quantities": [{"quantity": "barrier for hopping, in the easiest direction, in eV", "methods_and_checks": ["Plane-wave PAW in the DFT code. Sites and paths were searched on a learned potential that was corrected to each member's first method, and were converged in every semilocal one, while any hybrid's values are single points. A barrier for hopping is the highest saddle on the lowest route that was found from the adatom's lowest site to a copy of it, less that site's energy. On flat faces, mostly of metals, r²SCAN+rVV10's barriers have a median error of 26% against 87 measurements, which misses our mark of 20%."], "members": [{"member": "Fe(100)", "RPBE": 0.466, "r²SCAN+rVV10": 1.007}, {"member": "Nb(100)", "r²SCAN+rVV10": 1.528, "PBEsol": 1.553, "RPBE": 1.573}, {"member": "Mo(100)", "note": "Its own record lists a doubt.", "PBEsol": 1.426, "r²SCAN+rVV10": 1.374, "RPBE": 1.47}, {"member": "Ta(100)", "r²SCAN+rVV10": 1.861, "PBEsol": 1.905, "RPBE": 1.883}, {"member": "W(100)", "note": "Its own record lists a doubt.", "r²SCAN+rVV10": 1.981, "PBEsol": 1.909, "RPBE": 1.92}], "agreement": {"margin": 0.02, "r²SCAN+rVV10 against RPBE": {"on_each_member's_sign": {"agree": 5, "disagree": 0}, "on_each_pair's_order": {"agree": 10, "disagree": 0}, "mean_difference": 0.0878, "mean_absolute_difference_as_percent_of_the_mean_size": 10.5, "mean_absolute_difference_in_changes_between_members_as_percent_of_their_mean_size": 41.6}, "PBEsol against RPBE": {"on_each_member's_sign": {"agree": 4, "disagree": 0}, "on_each_pair's_order": {"agree": 5, "disagree": 0, "too_close_to_tell": 1}, "mean_difference": -0.0132, "mean_absolute_difference_as_percent_of_the_mean_size": 1.4, "mean_absolute_difference_in_changes_between_members_as_percent_of_their_mean_size": 12.5}}}, {"quantity": "barrier for exchange with a surface atom, in eV", "methods_and_checks": ["Plane-wave PAW in the DFT code. Sites and paths were searched on a learned potential that was corrected to each member's first method, and were converged in every semilocal one, while any hybrid's values are single points. In an exchange the adatom takes a surface atom's place, and that atom becomes the adatom. On flat faces, mostly of metals, r²SCAN+rVV10's barriers have a median error of 26% against 87 measurements, which misses our mark of 20%."], "members": [{"member": "Fe(100)", "RPBE": 0.319, "r²SCAN+rVV10": 0.818}, {"member": "Nb(100)", "r²SCAN+rVV10": 1.871, "PBEsol": 1.822, "RPBE": 1.881}, {"member": "Mo(100)", "note": "Its own record lists a doubt.", "PBEsol": 1.325, "r²SCAN+rVV10": 1.325, "RPBE": 1.369}, {"member": "Ta(100)", "r²SCAN+rVV10": 2.297, "PBEsol": 2.217, "RPBE": 2.225}, {"member": "W(100)", "note": "Its own record lists a doubt.", "r²SCAN+rVV10": 2.165, "PBEsol": 1.835, "RPBE": 2.008}], "agreement": {"margin": 0.02, "r²SCAN+rVV10 against RPBE": {"on_each_member's_sign": {"agree": 5, "disagree": 0}, "on_each_pair's_order": {"agree": 10, "disagree": 0}, "mean_difference": 0.135, "mean_absolute_difference_as_percent_of_the_mean_size": 10.0, "mean_absolute_difference_in_changes_between_members_as_percent_of_their_mean_size": 28.2}, "PBEsol against RPBE": {"on_each_member's_sign": {"agree": 4, "disagree": 0}, "on_each_pair's_order": {"agree": 5, "disagree": 0, "too_close_to_tell": 1}, "mean_difference": -0.071, "mean_absolute_difference_as_percent_of_the_mean_size": 3.8, "mean_absolute_difference_in_changes_between_members_as_percent_of_their_mean_size": 18.9}}}, {"quantity": "adsorption energy, in eV", "methods_and_checks": ["Plane-wave PAW in the DFT code. Sites and paths were searched on a learned potential that was corrected to each member's first method, and were converged in every semilocal one, while any hybrid's values are single points. An adsorption energy is from the clean slab and the free atom, and is negative where the atom binds. Against 26 measured adsorption energies of metal atoms, nearly all on metals, r²SCAN+rVV10's median error is 26% (0.53 eV; always guessing the measured median gives 15%), and it binds too strongly in 21. That misses our mark of 10%."], "members": [{"member": "Fe(100)", "RPBE": -4.724, "r²SCAN+rVV10": -5.157}, {"member": "Nb(100)", "r²SCAN+rVV10": -7.832, "PBEsol": -8.677, "RPBE": -7.114}, {"member": "Mo(100)", "note": "Its own record lists a doubt.", "PBEsol": -8.207, "r²SCAN+rVV10": -7.162, "RPBE": -6.564}, {"member": "Ta(100)", "r²SCAN+rVV10": -7.958, "PBEsol": -8.749, "RPBE": -7.195}, {"member": "W(100)", "note": "Its own record lists a doubt.", "r²SCAN+rVV10": -7.667, "PBEsol": -8.503, "RPBE": -6.88}], "agreement": {"margin": 0.02, "all methods": {"on_each_member's_sign": {"agree": 5, "disagree": 0}, "on_each_pair's_order": {"agree": 10, "disagree": 0}}, "r²SCAN+rVV10 against RPBE": {"on_each_member's_sign": {"agree": 5, "disagree": 0}, "on_each_pair's_order": {"agree": 10, "disagree": 0}, "mean_difference": -0.66, "mean_absolute_difference_as_percent_of_the_mean_size": 10.2, "mean_absolute_difference_in_changes_between_members_as_percent_of_their_mean_size": 15.9}, "PBEsol against RPBE": {"on_each_member's_sign": {"agree": 4, "disagree": 0}, "on_each_pair's_order": {"agree": 6, "disagree": 0}, "mean_difference": -1.6, "mean_absolute_difference_as_percent_of_the_mean_size": 23.0, "mean_absolute_difference_in_changes_between_members_as_percent_of_their_mean_size": 15.4}}}]}